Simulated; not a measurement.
{"formula": "LiNO2·H2O", "space_group": "P2_1/c", "property": "effective masses", "method": {"name": "r²SCAN+rVV10 without spin–orbit coupling or phonons, as the bare bands' conductivity masses, averaged over each edge's carriers at 300 K", "program": "The DFT code and BoltzTraP2 26.3.1"}, "notes": ["A carrier's mass is the harmonic mean over directions.", "The distance to the next band is the least at one k-point, among the states within 0.1 eV of the edge.", "Coordinates of k are in the reciprocal axes of the conventional cell.", "The remaining notes are on the crystal's structure and ground state.", "The gap in r²SCAN+rVV10 is typically 20 to 30% too narrow, by our tests."], "caution": "Some of these results are doubtful; see the notes after them.", "values": {"electron_mass_mₑ": 8.4, "electron_masses_by_direction_mₑ": {"at 4° from a": 3.5, "along b": 25, "at 4° from the normal to the ab plane": 34}, "electron_mass_within_layers_mₑ": 6.3, "electron_density_of_states_mass_mₑ": 8.9, "effective_density_of_conduction_states_at_300_K_per_cm3": 6.6e+20, "conduction_bottom_at": "zone-boundary point k = (0.5, 0, 0)", "distance_to_the_next_conduction_band_eV": 0.0, "hole_mass_mₑ": 7.9, "hole_masses_by_direction_mₑ": {"normal to the ab plane": 3.6, "along a": 14, "along b": 29}, "hole_mass_within_layers_mₑ": 5.8, "hole_density_of_states_mass_mₑ": 16, "effective_density_of_valence_states_at_300_K_per_cm3": 1.5e+21, "valence_top_at": "near k = (0.36, 0.07, −0.68)", "distance_to_the_next_valence_band_eV": 0.0}, "structure": {"cell": {"a": 3.236, "b": 14.029, "c": 6.398, "beta": 109.63}, "sites": [["Li", "4e", 0.1178, 0.1652, 0.3577], ["N", "4e", 0.2474, 0.1395, 0.7703], ["H", "4e", 0.429, 0.5369, 0.2412], ["H", "4e", 0.5808, 0.6146, 0.434], ["O", "4e", 0.1035, 0.2174, 0.6776], ["O", "4e", 0.3148, 0.0782, 0.6438], ["O", "4e", 0.4654, 0.6058, 0.2717]], "relaxed_in": "r²SCAN+rVV10", "starting_structure": "a measured one from the Crystallography Open Database"}, "ground_state": {"method": "r²SCAN+rVV10", "program": "dft", "energy_above_hull_meV_per_atom": 78, "magnetic_order": "none"}, "notes_on_the_results": {"notes": ["The remaining notes are on the crystal's structure and ground state.", "Its volume ends 7% smaller than in the measured structure from which it began. The calculation leaves out thermal and zero-point expansion."], "on_the_method": {"known_error": "We have no test on bands as narrow as its electrons' and holes', whose masses depend strongly on the functional, and whose real carriers often hop as small polarons."}}, "run_times": {"this_property": ["r²SCAN+rVV10 single point with band energies, 5 runs (28 atoms, 36 k-points): from 10 s (bands at 77 k-points) to 21 s (bands at 320 k-points) on 16 vCPUs (AMD EPYC), summing to 75 s.", "r²SCAN+rVV10 single point with band energies (28 atoms, 36 k-points, bands at 1 k-point): 9 s on 4 vCPUs (AMD EPYC).", "BoltzTraP2, band interpolation and Boltzmann transport (28 atoms, 8 bands, 450 irreducible k-points): 9 s on 4 vCPUs (AMD EPYC).", "Together these used 21 vCPU-minutes."]}}